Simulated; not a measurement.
{"series": "On MgF₂(110), a reagent hands one NMe₂ to one Mg atom, and leaves with one of the surface's halogen atoms", "what_changes": "the reagent", "about": "These values are gathered from the members' own records, and the series may have further members that aren't given here. A pair of members is compared in the methods that have both. The methods disagree on it if two put it in opposite orders, each by more than any stated margin, and it's otherwise too close to tell if one is within that margin. Signs are counted likewise. A percentage is null where the mean size is within the margin. Agreement between methods doesn't show that they're right.", "quantities": [{"quantity": "the barrier from the lowest earlier minimum on the surface to the saddle, in eV", "methods_and_checks": ["A model of a step in thermal atomic layer etching. Materials and reagents are varied systematically, so this pair needn't be a known or workable etch. A star marks what is bound to the surface. Each gas is the one written molecule, though some would condense or form dimers, as those of Al and Ga do strongly. Plane-wave PAW DFT on slabs in the DFT code, with no zero-point terms. A learned potential proposed the structures, r²SCAN+rVV10 converged them, and any other method is a single point on those. This sort missed our check against the temperatures at which chlorosilanes begin to exchange Cl for F on fluoride powders, which tests only an order. Over 14 cases, the path's highest point over the free reagent in r²SCAN+rVV10 put 16 of 22 like pairs (73%) in the measured order, where the mark was 75% and chance gives 50%. No other reagent or sort of surface was tested. Si(CH₃)₄, which doesn't react, lay above SiCl₄ on 5 of the 5 fluorides that have both values, where the mark was 5 of 6. No single step's measured barrier was found. RPBE has no dispersion term, so can put a state that dispersion binds, as it does a large adsorbed molecule, far too high. The methods' agreement is therefore also counted without it. A search with twice the effort and another seed led DFT to a highest saddle or a product over 0.1 eV lower in 8 of 28 repeated cases (by up to 1.19 eV), and to another sort of outcome in 3. On bare oxides alone, it found a lower one in 4 of 7. "], "members": [{"member": "Ga(NMe₂)₃", "note": "F* + Ga(NMe₂)₃ → NMe₂* + GaF(NMe₂)₂. NMe₂ is dimethylamide. Ga goes to a bridging F that isn't bonded to that Mg atom. The Ga–F bond is already made at the path's start, and its forming may have a barrier. In r²SCAN+rVV10 this path's own products lie 2.1 eV above the saddle. DFT also followed a path whose top lies 0.27 eV lower. No path was converged up to one of its minima, so a higher saddle may lie there. Its own record lists a doubt.", "r²SCAN+rVV10": 1.9, "HSE06-D3(BJ)": 1.9, "rev-vdW-DF2": 1.82, "RPBE": 1.54, "ωB97M-V": 1.99}, {"member": "Si(CH₃)₃(NMe₂)", "note": "F* + Si(CH₃)₃(NMe₂) → NMe₂* + SiF(CH₃)₃. NMe₂ is dimethylamide. Si goes to a bridging F that isn't bonded to that Mg atom. In r²SCAN+rVV10 this path's own products lie 1.0 eV above the saddle.", "r²SCAN+rVV10": 1.79, "HSE06-D3(BJ)": 1.82, "rev-vdW-DF2": 1.75, "RPBE": 1.87, "ωB97M-V": 1.82}], "agreement": {"margin": 0.03, "all methods but RPBE": {"on_each_member's_sign": {"agree": 2, "disagree": 0}, "on_each_pair's_order": {"agree": 1, "disagree": 0}}, "all methods": {"on_each_member's_sign": {"agree": 2, "disagree": 0}, "on_each_pair's_order": {"agree": 0, "disagree": 1}}, "HSE06-D3(BJ) against r²SCAN+rVV10": {"on_each_member's_sign": {"agree": 2, "disagree": 0}, "on_each_pair's_order": {"agree": 1, "disagree": 0}, "mean_difference": 0.015, "mean_absolute_difference_as_percent_of_the_mean_size": 0.8, "mean_absolute_difference_in_changes_between_members_as_percent_of_their_mean_size": 27.3}, "rev-vdW-DF2 against r²SCAN+rVV10": {"on_each_member's_sign": {"agree": 2, "disagree": 0}, "on_each_pair's_order": {"agree": 1, "disagree": 0}, "mean_difference": -0.06, "mean_absolute_difference_as_percent_of_the_mean_size": 3.3, "mean_absolute_difference_in_changes_between_members_as_percent_of_their_mean_size": 36.4}, "ωB97M-V against r²SCAN+rVV10": {"on_each_member's_sign": {"agree": 2, "disagree": 0}, "on_each_pair's_order": {"agree": 1, "disagree": 0}, "mean_difference": 0.06, "mean_absolute_difference_as_percent_of_the_mean_size": 3.3, "mean_absolute_difference_in_changes_between_members_as_percent_of_their_mean_size": 54.5}, "RPBE against r²SCAN+rVV10": {"on_each_member's_sign": {"agree": 2, "disagree": 0}, "on_each_pair's_order": {"agree": 0, "disagree": 1}, "mean_difference": -0.14, "mean_absolute_difference_as_percent_of_the_mean_size": 11.9, "mean_absolute_difference_in_changes_between_members_as_percent_of_their_mean_size": 400.0}}}, {"quantity": "the largest rise on the whole way from the reactants to the products, any desorption included, in eV", "methods_and_checks": ["A model of a step in thermal atomic layer etching. Materials and reagents are varied systematically, so this pair needn't be a known or workable etch. A star marks what is bound to the surface. Each gas is the one written molecule, though some would condense or form dimers, as those of Al and Ga do strongly. Plane-wave PAW DFT on slabs in the DFT code, with no zero-point terms. A learned potential proposed the structures, r²SCAN+rVV10 converged them, and any other method is a single point on those. This sort missed our check against the temperatures at which chlorosilanes begin to exchange Cl for F on fluoride powders, which tests only an order. Over 14 cases, the path's highest point over the free reagent in r²SCAN+rVV10 put 16 of 22 like pairs (73%) in the measured order, where the mark was 75% and chance gives 50%. No other reagent or sort of surface was tested. Si(CH₃)₄, which doesn't react, lay above SiCl₄ on 5 of the 5 fluorides that have both values, where the mark was 5 of 6. No single step's measured barrier was found. RPBE has no dispersion term, so can put a state that dispersion binds, as it does a large adsorbed molecule, far too high. The methods' agreement is therefore also counted without it. A search with twice the effort and another seed led DFT to a highest saddle or a product over 0.1 eV lower in 8 of 28 repeated cases (by up to 1.19 eV), and to another sort of outcome in 3. On bare oxides alone, it found a lower one in 4 of 7. "], "members": [{"member": "Ga(NMe₂)₃", "note": "F* + Ga(NMe₂)₃ → NMe₂* + GaF(NMe₂)₂. NMe₂ is dimethylamide. Ga goes to a bridging F that isn't bonded to that Mg atom. The Ga–F bond is already made at the path's start, and its forming may have a barrier. In r²SCAN+rVV10 this path's own products lie 2.1 eV above the saddle. DFT also followed a path whose top lies 0.27 eV lower. No path was converged up to one of its minima, so a higher saddle may lie there. Its own record lists a doubt.", "r²SCAN+rVV10": 4.05, "HSE06-D3(BJ)": 3.91, "rev-vdW-DF2": 3.6, "RPBE": 2.02, "ωB97M-V": 4.02}, {"member": "Si(CH₃)₃(NMe₂)", "note": "F* + Si(CH₃)₃(NMe₂) → NMe₂* + SiF(CH₃)₃. NMe₂ is dimethylamide. Si goes to a bridging F that isn't bonded to that Mg atom. In r²SCAN+rVV10 this path's own products lie 1.0 eV above the saddle.", "r²SCAN+rVV10": 2.75, "HSE06-D3(BJ)": 2.72, "rev-vdW-DF2": 2.49, "RPBE": 2.13, "ωB97M-V": 2.73}], "agreement": {"margin": 0.03, "all methods but RPBE": {"on_each_member's_sign": {"agree": 2, "disagree": 0}, "on_each_pair's_order": {"agree": 1, "disagree": 0}}, "all methods": {"on_each_member's_sign": {"agree": 2, "disagree": 0}, "on_each_pair's_order": {"agree": 0, "disagree": 1}}, "HSE06-D3(BJ) against r²SCAN+rVV10": {"on_each_member's_sign": {"agree": 2, "disagree": 0}, "on_each_pair's_order": {"agree": 1, "disagree": 0}, "mean_difference": -0.085, "mean_absolute_difference_as_percent_of_the_mean_size": 2.5, "mean_absolute_difference_in_changes_between_members_as_percent_of_their_mean_size": 8.5}, "rev-vdW-DF2 against r²SCAN+rVV10": {"on_each_member's_sign": {"agree": 2, "disagree": 0}, "on_each_pair's_order": {"agree": 1, "disagree": 0}, "mean_difference": -0.355, "mean_absolute_difference_as_percent_of_the_mean_size": 10.4, "mean_absolute_difference_in_changes_between_members_as_percent_of_their_mean_size": 14.6}, "ωB97M-V against r²SCAN+rVV10": {"on_each_member's_sign": {"agree": 2, "disagree": 0}, "on_each_pair's_order": {"agree": 1, "disagree": 0}, "mean_difference": -0.025, "mean_absolute_difference_as_percent_of_the_mean_size": 0.7, "mean_absolute_difference_in_changes_between_members_as_percent_of_their_mean_size": 0.8}, "RPBE against r²SCAN+rVV10": {"on_each_member's_sign": {"agree": 2, "disagree": 0}, "on_each_pair's_order": {"agree": 0, "disagree": 1}, "mean_difference": -1.32, "mean_absolute_difference_as_percent_of_the_mean_size": 39.0, "mean_absolute_difference_in_changes_between_members_as_percent_of_their_mean_size": 108.5}}}, {"quantity": "the saddle's energy from the gas, in eV", "methods_and_checks": ["A model of a step in thermal atomic layer etching. Materials and reagents are varied systematically, so this pair needn't be a known or workable etch. A star marks what is bound to the surface. Each gas is the one written molecule, though some would condense or form dimers, as those of Al and Ga do strongly. Plane-wave PAW DFT on slabs in the DFT code, with no zero-point terms. A learned potential proposed the structures, r²SCAN+rVV10 converged them, and any other method is a single point on those. This sort missed our check against the temperatures at which chlorosilanes begin to exchange Cl for F on fluoride powders, which tests only an order. Over 14 cases, the path's highest point over the free reagent in r²SCAN+rVV10 put 16 of 22 like pairs (73%) in the measured order, where the mark was 75% and chance gives 50%. No other reagent or sort of surface was tested. Si(CH₃)₄, which doesn't react, lay above SiCl₄ on 5 of the 5 fluorides that have both values, where the mark was 5 of 6. No single step's measured barrier was found. RPBE has no dispersion term, so can put a state that dispersion binds, as it does a large adsorbed molecule, far too high. The methods' agreement is therefore also counted without it. A search with twice the effort and another seed led DFT to a highest saddle or a product over 0.1 eV lower in 8 of 28 repeated cases (by up to 1.19 eV), and to another sort of outcome in 3. On bare oxides alone, it found a lower one in 4 of 7. "], "members": [{"member": "Ga(NMe₂)₃", "note": "F* + Ga(NMe₂)₃ → NMe₂* + GaF(NMe₂)₂. NMe₂ is dimethylamide. Ga goes to a bridging F that isn't bonded to that Mg atom. The Ga–F bond is already made at the path's start, and its forming may have a barrier. In r²SCAN+rVV10 this path's own products lie 2.1 eV above the saddle. DFT also followed a path whose top lies 0.27 eV lower. No path was converged up to one of its minima, so a higher saddle may lie there. Its own record lists a doubt.", "r²SCAN+rVV10": -0.39, "HSE06-D3(BJ)": -0.3, "rev-vdW-DF2": -0.04, "RPBE": 1.61, "ωB97M-V": -0.31}, {"member": "Si(CH₃)₃(NMe₂)", "note": "F* + Si(CH₃)₃(NMe₂) → NMe₂* + SiF(CH₃)₃. NMe₂ is dimethylamide. Si goes to a bridging F that isn't bonded to that Mg atom. In r²SCAN+rVV10 this path's own products lie 1.0 eV above the saddle.", "r²SCAN+rVV10": 0.43, "HSE06-D3(BJ)": 0.47, "rev-vdW-DF2": 0.66, "RPBE": 2.13, "ωB97M-V": 0.45}], "agreement": {"margin": 0.03, "all methods but RPBE": {"on_each_member's_sign": {"agree": 2, "disagree": 0}, "on_each_pair's_order": {"agree": 1, "disagree": 0}}, "all methods": {"on_each_member's_sign": {"agree": 1, "disagree": 1}, "on_each_pair's_order": {"agree": 1, "disagree": 0}}, "HSE06-D3(BJ) against r²SCAN+rVV10": {"on_each_member's_sign": {"agree": 2, "disagree": 0}, "on_each_pair's_order": {"agree": 1, "disagree": 0}, "mean_difference": 0.065, "mean_absolute_difference_as_percent_of_the_mean_size": 15.9, "mean_absolute_difference_in_changes_between_members_as_percent_of_their_mean_size": 6.1}, "rev-vdW-DF2 against r²SCAN+rVV10": {"on_each_member's_sign": {"agree": 2, "disagree": 0}, "on_each_pair's_order": {"agree": 1, "disagree": 0}, "mean_difference": 0.29, "mean_absolute_difference_as_percent_of_the_mean_size": 70.7, "mean_absolute_difference_in_changes_between_members_as_percent_of_their_mean_size": 14.6}, "ωB97M-V against r²SCAN+rVV10": {"on_each_member's_sign": {"agree": 2, "disagree": 0}, "on_each_pair's_order": {"agree": 1, "disagree": 0}, "mean_difference": 0.05, "mean_absolute_difference_as_percent_of_the_mean_size": 12.2, "mean_absolute_difference_in_changes_between_members_as_percent_of_their_mean_size": 7.3}, "RPBE against r²SCAN+rVV10": {"on_each_member's_sign": {"agree": 1, "disagree": 1}, "on_each_pair's_order": {"agree": 1, "disagree": 0}, "mean_difference": 1.85, "mean_absolute_difference_as_percent_of_the_mean_size": 451.2, "mean_absolute_difference_in_changes_between_members_as_percent_of_their_mean_size": 36.6}}}, {"quantity": "the adsorption energy, in eV", "methods_and_checks": ["A model of a step in thermal atomic layer etching. Materials and reagents are varied systematically, so this pair needn't be a known or workable etch. A star marks what is bound to the surface. Each gas is the one written molecule, though some would condense or form dimers, as those of Al and Ga do strongly. Plane-wave PAW DFT on slabs in the DFT code, with no zero-point terms. A learned potential proposed the structures, r²SCAN+rVV10 converged them, and any other method is a single point on those. This sort missed our check against the temperatures at which chlorosilanes begin to exchange Cl for F on fluoride powders, which tests only an order. Over 14 cases, the path's highest point over the free reagent in r²SCAN+rVV10 put 16 of 22 like pairs (73%) in the measured order, where the mark was 75% and chance gives 50%. No other reagent or sort of surface was tested. Si(CH₃)₄, which doesn't react, lay above SiCl₄ on 5 of the 5 fluorides that have both values, where the mark was 5 of 6. No single step's measured barrier was found. RPBE has no dispersion term, so can put a state that dispersion binds, as it does a large adsorbed molecule, far too high. The methods' agreement is therefore also counted without it. A search with twice the effort and another seed led DFT to a highest saddle or a product over 0.1 eV lower in 8 of 28 repeated cases (by up to 1.19 eV), and to another sort of outcome in 3. On bare oxides alone, it found a lower one in 4 of 7. "], "members": [{"member": "Ga(NMe₂)₃", "note": "F* + Ga(NMe₂)₃ → NMe₂* + GaF(NMe₂)₂. NMe₂ is dimethylamide. Its own record lists a doubt.", "r²SCAN+rVV10": -2.29, "HSE06-D3(BJ)": -2.2, "rev-vdW-DF2": -1.87, "RPBE": 0.07, "ωB97M-V": -2.3}, {"member": "Si(CH₃)₃(NMe₂)", "note": "F* + Si(CH₃)₃(NMe₂) → NMe₂* + SiF(CH₃)₃. NMe₂ is dimethylamide.", "r²SCAN+rVV10": -1.37, "HSE06-D3(BJ)": -1.35, "rev-vdW-DF2": -1.09, "RPBE": 0.27, "ωB97M-V": -1.36}], "agreement": {"margin": 0.03, "all methods but RPBE": {"on_each_member's_sign": {"agree": 2, "disagree": 0}, "on_each_pair's_order": {"agree": 1, "disagree": 0}}, "all methods": {"on_each_member's_sign": {"agree": 0, "disagree": 2}, "on_each_pair's_order": {"agree": 1, "disagree": 0}}, "HSE06-D3(BJ) against r²SCAN+rVV10": {"on_each_member's_sign": {"agree": 2, "disagree": 0}, "on_each_pair's_order": {"agree": 1, "disagree": 0}, "mean_difference": 0.055, "mean_absolute_difference_as_percent_of_the_mean_size": 3.0, "mean_absolute_difference_in_changes_between_members_as_percent_of_their_mean_size": 7.6}, "rev-vdW-DF2 against r²SCAN+rVV10": {"on_each_member's_sign": {"agree": 2, "disagree": 0}, "on_each_pair's_order": {"agree": 1, "disagree": 0}, "mean_difference": 0.35, "mean_absolute_difference_as_percent_of_the_mean_size": 19.1, "mean_absolute_difference_in_changes_between_members_as_percent_of_their_mean_size": 15.2}, "ωB97M-V against r²SCAN+rVV10": {"on_each_member's_sign": {"agree": 2, "disagree": 0}, "on_each_pair's_order": {"agree": 1, "disagree": 0}, "mean_difference": 0.0, "mean_absolute_difference_as_percent_of_the_mean_size": 0.5, "mean_absolute_difference_in_changes_between_members_as_percent_of_their_mean_size": 2.2}, "RPBE against r²SCAN+rVV10": {"on_each_member's_sign": {"agree": 0, "disagree": 2}, "on_each_pair's_order": {"agree": 1, "disagree": 0}, "mean_difference": 2.0, "mean_absolute_difference_as_percent_of_the_mean_size": 109.3, "mean_absolute_difference_in_changes_between_members_as_percent_of_their_mean_size": 78.3}}}, {"quantity": "the reaction energy, in eV", "methods_and_checks": ["A model of a step in thermal atomic layer etching. Materials and reagents are varied systematically, so this pair needn't be a known or workable etch. A star marks what is bound to the surface. Each gas is the one written molecule, though some would condense or form dimers, as those of Al and Ga do strongly. Plane-wave PAW DFT on slabs in the DFT code, with no zero-point terms. A learned potential proposed the structures, r²SCAN+rVV10 converged them, and any other method is a single point on those. This sort missed our check against the temperatures at which chlorosilanes begin to exchange Cl for F on fluoride powders, which tests only an order. Over 14 cases, the path's highest point over the free reagent in r²SCAN+rVV10 put 16 of 22 like pairs (73%) in the measured order, where the mark was 75% and chance gives 50%. No other reagent or sort of surface was tested. Si(CH₃)₄, which doesn't react, lay above SiCl₄ on 5 of the 5 fluorides that have both values, where the mark was 5 of 6. No single step's measured barrier was found. RPBE has no dispersion term, so can put a state that dispersion binds, as it does a large adsorbed molecule, far too high. The methods' agreement is therefore also counted without it. A search with twice the effort and another seed led DFT to a highest saddle or a product over 0.1 eV lower in 8 of 28 repeated cases (by up to 1.19 eV), and to another sort of outcome in 3. On bare oxides alone, it found a lower one in 4 of 7. "], "members": [{"member": "Ga(NMe₂)₃", "note": "F* + Ga(NMe₂)₃ → NMe₂* + GaF(NMe₂)₂. NMe₂ is dimethylamide. Its own record lists a doubt.", "r²SCAN+rVV10": 1.76, "HSE06-D3(BJ)": 1.71, "rev-vdW-DF2": 1.74, "RPBE": 2.02, "ωB97M-V": 1.72}, {"member": "Si(CH₃)₃(NMe₂)", "note": "F* + Si(CH₃)₃(NMe₂) → NMe₂* + SiF(CH₃)₃. NMe₂ is dimethylamide.", "r²SCAN+rVV10": 1.38, "HSE06-D3(BJ)": 1.37, "rev-vdW-DF2": 1.4, "RPBE": 1.72, "ωB97M-V": 1.37}], "agreement": {"margin": 0.03, "all methods but RPBE": {"on_each_member's_sign": {"agree": 2, "disagree": 0}, "on_each_pair's_order": {"agree": 1, "disagree": 0}}, "all methods": {"on_each_member's_sign": {"agree": 2, "disagree": 0}, "on_each_pair's_order": {"agree": 1, "disagree": 0}}, "HSE06-D3(BJ) against r²SCAN+rVV10": {"on_each_member's_sign": {"agree": 2, "disagree": 0}, "on_each_pair's_order": {"agree": 1, "disagree": 0}, "mean_difference": -0.03, "mean_absolute_difference_as_percent_of_the_mean_size": 1.9, "mean_absolute_difference_in_changes_between_members_as_percent_of_their_mean_size": 10.5}, "rev-vdW-DF2 against r²SCAN+rVV10": {"on_each_member's_sign": {"agree": 2, "disagree": 0}, "on_each_pair's_order": {"agree": 1, "disagree": 0}, "mean_difference": 0.0, "mean_absolute_difference_as_percent_of_the_mean_size": 1.3, "mean_absolute_difference_in_changes_between_members_as_percent_of_their_mean_size": 10.5}, "ωB97M-V against r²SCAN+rVV10": {"on_each_member's_sign": {"agree": 2, "disagree": 0}, "on_each_pair's_order": {"agree": 1, "disagree": 0}, "mean_difference": -0.025, "mean_absolute_difference_as_percent_of_the_mean_size": 1.6, "mean_absolute_difference_in_changes_between_members_as_percent_of_their_mean_size": 7.9}, "RPBE against r²SCAN+rVV10": {"on_each_member's_sign": {"agree": 2, "disagree": 0}, "on_each_pair's_order": {"agree": 1, "disagree": 0}, "mean_difference": 0.3, "mean_absolute_difference_as_percent_of_the_mean_size": 19.1, "mean_absolute_difference_in_changes_between_members_as_percent_of_their_mean_size": 21.1}}}]}